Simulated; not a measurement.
{"formula": "SmMn2Si2", "space_group": "I4/mmm", "property": "orbital make-up of the electronic states", "method": {"name": "r²SCAN, with Löwdin's projections of the states", "program": "our DFT code", "known_error": "In our tests on 61 crystals, our DFT code and VASP agreed within 0.05 eV on a centre and 1 point on a share nine times in ten, but another choice of orbitals often changes a share by 10 to 60% of itself, and typically moves a centre by 0.1 eV, or by 0.3 for an early metal's d and 0.7 for a metal's p."}, "notes": ["Our DFT code projects the states on free atoms' orbitals, made orthogonal by Löwdin's method, and our own script averages over energy, so counts and shares are approximate.", "A shell's centre is the mean energy of the middle 80% of its filled states, over all its element's atoms, and its marks are the means around their 10% and 90% points. Its count includes its share of the bonds, so a formally empty shell has one too.", "Energies are from the Fermi level, and states are counted down to −12 eV, or −17 for Sm 5d and Si 3p. A shell may have gaps between its marks, so its centre is a mean and needn't be a level. Weight in a distant band can pull a mark far out, and the centre too.", "Densities of states are of both spins, and are converged to about 5%, except beside narrow peaks and in dips. Those at the Fermi level are averaged over about 0.1 eV, so beside a steep edge they take in its tail.", "The rest of the states lies in shells that aren't named, such as most elements' outer s, or in no orbital, as between the atoms. Most metals' empty p shells aren't projected on, so their neighbours' counts and shares take in part of that weight.", "The d shell of Sm is wide enough to take in part of the neighbours' states, so its weight in the filled states and at the Fermi level can be too high.", "The remaining notes are on the crystal's structure and ground state.", "Sm is calculated as trivalent, with its 4f electrons held in the core, so their moment and levels are left out. Its PAW file is pslibrary's, regenerated with an added f projector that was set by agreement with VASP.", "r²SCAN can give a metal moments that are too large, or that the real one lacks, and can choose the wrong order.", "r²SCAN's large moments on Mn made several metals' volumes over 5% too large in our tests."], "structure": {"cell": {"a": 4.08, "c": 10.419}, "sites": [["Sm", "2a", 0, 0, 0], ["Mn", "4d", 0, 0.5, 0.25], ["Si", "4e", 0, 0, 0.3836]], "relaxed_in": "r²SCAN", "starting_structure": "a calculated one from the Materials Project"}, "values": {"filled_shells": {"Sm 5d": {"electrons_per_atom": 2.3, "centre_eV": -2.98, "lower_mark_eV": -7.8, "upper_mark_eV": -0.8}, "Mn 3d": {"electrons_per_atom": 5.7, "centre_eV": -3.13, "lower_mark_eV": -4.5, "upper_mark_eV": -1.1}, "Si 3p": {"electrons_per_atom": 3.2, "centre_eV": -3.43, "lower_mark_eV": -6.1, "upper_mark_eV": -1.4}}, "states_at_the_fermi_level_per_eV_per_atom": 0.67, "mean_states_per_eV_per_atom_in_ranges_from_the_fermi_level": {"−1.5 to 0 eV": 0.39, "−0.3 to 0 eV": 0.6, "0 to 0.3 eV": 0.67, "0 to 1.5 eV": 0.85}, "shares_at_the_fermi_level_percent": {"Mn 3d": 59, "Sm 5d": 15, "Si 3p": 15, "the rest": 12}, "states_at_the_fermi_level_per_eV_per_atom_of_its_element": {"Sm 5d": 0.5, "Mn 3d": 0.99, "Si 3p": 0.25}}, "ground_state": {"method": "r²SCAN", "program": "our DFT code", "energy_above_hull_meV_per_atom": 0, "magnetic_order_without_4f_moments": "antiferromagnetic"}, "notes_on_the_results": {"notes": ["Within 1.5 eV of the Fermi level the density of states, per eV and atom and averaged over about 0.1 eV, is highest (1.45) at +1.35 eV. Within 1.5 eV of the Fermi level it is lowest (0.22) at −0.75 eV."]}, "run_times": {"this_property": ["Our DFT code, r²SCAN single point with density of states (5 atoms, 9×9×9 k-mesh, 17×17×17 k-mesh for the density of states, spin-polarised): 18 s on 16 vCPUs (AMD EPYC)."]}}